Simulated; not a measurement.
{"formula": "Ac3Os2O10", "space_group": "C2/m", "property": "electric field gradients and quadrupole couplings", "method": {"name": "r²SCAN", "program": "dft", "known_error": "These runs use the DFT code's usual PAW data, as the ground state did."}, "notes": ["The gradients are for atoms at rest. Vzz is the tensor's principal value of largest size. A coupling is the size of eQVzz/h, for the isotope's tabulated quadrupole moment Q (Stone, IAEA, INDC(NDS)-0833, 2021). A site's number counts its element's sites in the structure's order.", "Spin–orbit coupling is left out, which can move the gradients at and beside Os. In our tests it moved some heavy elements' by next to nothing, and Bi's in Bi₂Se₃ by over half.", "The gradients are those of the magnetic state, whose order, uneven filling of the orbitals or slight distortion can give a site a gradient or an asymmetry that the structure's symmetry forbids. Where it makes a site's atoms differ, the largest is given. An NQR line leaves out the hyperfine field of that order, which would split it.", "The gradient at Os depends on how its open d shell is filled, which spin–orbit coupling, left out here, can change. In our tests on four salts of Fe with nearly degenerate d orbitals, the splittings were mostly 1.6 to 3 times too large.", "The remaining notes are on the crystal's structure and ground state.", "Without a U, r²SCAN can turn an insulating oxide or halide with moments into a metal.", "The magnetic orders were compared without spin–orbit coupling, which is strong on Os, and can change which is lowest.", "r²SCAN can give a metal moments that are too large, or that the real one lacks, and can choose the wrong order."], "caution": "Some of these results are doubtful; see the notes after them.", "values": {"sites": {"Ac1": {"Vzz_1e21_V_per_m2": 38.0, "asymmetry": 0.26}, "Ac2": {"Vzz_1e21_V_per_m2": -36.9, "asymmetry": 0.57}, "Os": {"Vzz_1e21_V_per_m2": 19.5, "asymmetry": 0.78, "Vzz_axis": "at 85° to its shortest bond (to O)", "isotope": "189Os", "quadrupole_coupling_size_MHz": 405, "highest_NQR_line_MHz": 222}, "O1": {"Vzz_1e21_V_per_m2": 7.59, "asymmetry": 0.51, "isotope": "17O", "quadrupole_coupling_size_MHz": 4.7, "highest_NQR_line_MHz": 1.35}, "O2": {"Vzz_1e21_V_per_m2": 8.52, "asymmetry": 0.05, "isotope": "17O", "quadrupole_coupling_size_MHz": 5.27, "highest_NQR_line_MHz": 1.58}, "O3": {"Vzz_1e21_V_per_m2": -7.65, "asymmetry": 0.23, "isotope": "17O", "quadrupole_coupling_size_MHz": 4.73, "highest_NQR_line_MHz": 1.41}, "O4": {"Vzz_1e21_V_per_m2": 4.0, "asymmetry": 0.82, "isotope": "17O", "quadrupole_coupling_size_MHz": 2.47, "highest_NQR_line_MHz": 0.674}}}, "structure": {"cell": {"a": 8.131, "b": 8.199, "c": 7.07, "beta": 116.61}, "sites": [["Ac", "2a", 0, 0, 0], ["Ac", "4h", 0, 0.2583, 0.5], ["Os", "4i", 0.3664, 0, 0.8237], ["O", "4i", 0.1025, 0, 0.7203], ["O", "4i", 0.3186, 0, 0.5268], ["O", "4i", 0.3653, 0, 0.1054], ["O", "8j", 0.1391, 0.2688, 0.2082]], "relaxed_in": "r²SCAN", "starting_structure": "a guess, made by putting other elements into another crystal's structure, and relaxing or resizing it with learned potentials"}, "ground_state": {"method": "r²SCAN", "program": "dft", "energy_above_hull_meV_per_atom": 0, "magnetic_order": "antiferromagnetic", "kind_of_order_is_decided_in_this_method": false}, "notes_on_the_results": {"notes": ["By Löwdin's projections in the DFT code, Os's d orbitals hold 5.73 electrons, and dxy + dx²−y² − (dxz + dyz)/2 − dz² is +0.14, with z along the axis of Vzz. These counts move charge from anions to cations, so they compare only between sites with like neighbours, and to about 0.03 electron. A positive imbalance makes Vzz more positive, but uneven p orbitals, which aren't counted, often outweigh it.", "At Ac1, Ac2, O1, O2, O3 and O4, a coarser mesh of k-points may change the gradient by up to a quarter, or by 0.04 × 10²¹ V/m² where it is small.", "We haven't compared a gradient at Ac1, Ac2 and Os with measurement, so the known error doesn't cover it.", "Where the asymmetry is near 1, Vzz's sign and axis say little.", "The remaining notes are on the crystal's structure and ground state.", "The magnetic order is undecided, since the lowest states are too close to rank with confidence."]}, "run_times": {"this_property": ["r²SCAN single point with electric field gradients (30 atoms, 245 k-points, spin-polarised): 78 s on 16 vCPUs (Intel Xeon).", "r²SCAN single point with electric field gradients on a coarser k-mesh as a check (30 atoms, 144 k-points, spin-polarised): 70 s on 16 vCPUs (Intel Xeon).", "r²SCAN single point (30 atoms, 240 k-points, spin-polarised): 88 s on 16 vCPUs (AMD EPYC).", "Together these used 63 vCPU-minutes."]}}